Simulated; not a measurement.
{"defect": "As in place of Si", "place": "1.1 Å into the amorphous SiO₂ from interface 2, Si₃N₄ under SiO₂", "stack": "SiO₂ on Si₃N₄", "series": ["an impurity on one Si site of amorphous SiO₂ (at atom Si153) in a stack of SiO₂ on Si₃N₄, by its element"], "model": "The clean cell has 264 atoms and is 11.3 × 11.3 Å in the plane. It repeats 14 Å of amorphous Si₃N₄ and 12 Å of amorphous SiO₂, with no vacuum. The two glasses are one small, fully bonded network, of about 2.8 g/cm³ in the nitride and 2.3 in the oxide. 7% of the nitride's atoms are H, which its band edges and permittivity leave out. The cell is one of 48 networks that were annealed by switching bonds under a model of springs, with 11 H atoms on chosen sorts of site. The learned potential PET-MAD relaxed the lowest, and r²SCAN chose among eight for a low energy, a clean gap and a usual density. The cell was aged until 47 anneals and pushes with PET-MAD proposed nothing that r²SCAN put 0.01 eV lower. r²SCAN then relaxed its atoms and its period. A real interface has many local structures, and this is only one.", "method": "Plane-wave PAW DFT in our DFT code, with waves that fade out about a cutoff of 510 eV and end at 561, the one k-point (¼, ¼, ¼) and 0.01 eV of Gaussian smearing. The meta-GGA r²SCAN and the screened hybrid HSE06 each relaxed all the atoms, at a fixed lattice. The learned potential PET-MAD, which knows no charge, relaxed 94 starts near this site and proposed 24 forms. Rough neutral single points, and then the relaxed states' orbitals, suggested which charges could be stable with the Fermi level between about -1.6 and 5.1 eV on HSE06's scale below. No charge past ±4 was tried, nor past ±2 in a cell that differs from the clean one only by an O atom or an added H. r²SCAN relaxed the likeliest forms, and some that were built by rule, with the charge +1, 0, −1, −2 or −3. In each charge that it held, it also relaxed any new form among the lowest two that another learned potential found from those forms and 32 or more distortions. That search had two rounds, whose starts and forms are counted together, repeats included. The second had more and other distortions, and handed up to twice as many forms to r²SCAN. HSE06 relaxed the lowest of them and further starts, with the charge +1, 0 or −1. Each charge's lowest state was then solved again, in every functional, with a free spin and a search for lower electronic states. A charge counts only if it stays at the defect. Its periodic images are removed by this study's own solution of Komsa and Pasquarello's model, with a Gaussian charge and a fitted dipole between layers of calculated permittivity, lined up at the far atoms. As a check, HSE06 relaxed each state again in a cell of twice the area, without that search. A layer's band edges are calculated apart, in the same functional on a k-mesh, and lined up by the potential at its inner atoms. They are the bulk material's, and lack a thin layer's confinement, though a monolayer's are those of the lone sheet. A crystal's have r²SCAN's shift from spin–orbit coupling, which nothing else has, and a glass's lie in the tails of its bands. No energy has vibrations or temperature.", "known_errors": "Against 10 measured levels of dangling bonds at Si and SiC under SiO₂, HSE06 was 0.58 eV off on average (28% of the gap). That failed our check, as it did no better between like cases than predicting no change. On Si its +1/0 levels were on average 0.31 eV too low (28%), and its 0/−1 levels 0.13 eV too high (12%). On SiC those of a C adatom over a second-layer C, which may not be the measured centre, were 2.01 eV too high (62%). Against 46 measured levels of main-group defects in bulk crystals, placed in the middle of such stacks' channels, HSE06 gave a value for 43, and was 0.13 eV off on average (7% of the gap). That missed our marks, but beat predicting no change between like cases. Against 24 measured levels of transition metals placed likewise, HSE06 was 0.18 eV off on average (13% of the gap). That passed our check. Against 9 measured levels in insulators, which are less surely assigned, HSE06 gave a value for 7, and was 0.54 eV off on average (8% of the insulator's calculated gap), mostly too low. That missed our marks, but beat predicting no change between like cases. Against 36 measured valence offsets at insulators, HSE06 was 0.73 eV off on average (36% of their size), mostly too low. That missed our marks, but beat predicting no change between like cases. HSE06's isotropic hyperfine couplings were a median of 22% from 9 measured ones. That missed our marks, but beat predicting no change between like cases. This stack's HSE06 barrier for holes from amorphous Si₃N₄ into amorphous SiO₂, as a mean over its interfaces, is 0.28 eV (11%) under one laboratory's measurement. At the nitride's K centre (a dangling bond on Si with three N behind it), HSE06 had the neutral's spin on that Si, as measured, at 6 of 6 sites, and the measured negative U at 2 of 6 sites (with no value at 1). The mean of its two levels was 1.22 eV too low (27% of the gap). This is no independent check. A 4×4 k-mesh moved r²SCAN's formation energies of seven defects by up to 0.03 eV (about 1%) in a stack on Si that is 12 Å wide, and a Si vacancy's by 0.18 eV (about 5%) in one of 11 Å. The search for forms had one round unless the method says two, and it can miss a lower one, above all in a glass. After one round, a harder search put some charge over 0.1 eV lower in r²SCAN in 18 of 70 random defects, by 0.55 eV on average (19% of those formation energies) and up to 1.3. After two, a third round did so in 8 of 50 others, by 0.47 eV on average (23% of those formation energies) and up to 1.0. A state with fewer than two unpaired electrons had our DFT code's light search for lower electronic states, and its standard one lowered none of 180 such states. In 139 defects, VASP's r²SCAN levels on the same structures differed by 0.02 eV on average (0.8% of the first layer's HSE06 gap).", "notes": ["The defect may have further levels in its own layer's wider gap, since a charge whose orbital lies in the bands of amorphous Si₃N₄ can't be kept on it here."], "conventions": "Edges, levels and orbitals count from each functional's own valence edge of amorphous Si₃N₄, where that layer comes nearest to the defect. A formation energy has the Fermi level there, and exchanges atoms with grey As and Si. A solid element has its r²SCAN structure, with rVV10 for As, a dense k-mesh, and no spin unless it's Cr, Mn, Fe, Co or Ni. Atoms keep their numbers in the clean stack. The near atoms' places count from the defect's centre, with z across the layers. Each is at its periodic image nearest that, so a bond may cross the cell's edge. An IAO charge is an atom's charge in our DFT code's intrinsic atomic orbitals. A distortion includes any shift of whole layers against each other, which so small a cell can exaggerate.", "the_site_in_the_clean_stack_in_HSE06": {"atoms": [{"atom": "Si153", "bonds_angstrom": ["O 1.621", "O 1.631", "O 1.643", "N 1.709"], "bond_angles_degrees": [95.8, 98.7, 106.1, 113.4, 114.9, 128.6], "iao_charge": 1.75}]}, "band_edges_eV": {"HSE06": {"amorphous Si₃N₄": {"valence": 0.0, "conduction": 4.44}, "amorphous SiO₂": {"valence": -2.34, "conduction": 5.14}}, "HISS": {"amorphous Si₃N₄": {"valence": 0.0, "conduction": 5.27}, "amorphous SiO₂": {"valence": -2.55, "conduction": 5.99}}, "TASK": {"amorphous Si₃N₄": {"valence": 0.0, "conduction": 4.51}, "amorphous SiO₂": {"valence": -2.29, "conduction": 6.21}}, "r²SCAN": {"amorphous Si₃N₄": {"valence": 0.0, "conduction": 3.55}, "amorphous SiO₂": {"valence": -2.11, "conduction": 4.25}}}, "lowest held charges as the Fermi level rises through the gap of amorphous Si₃N₄": {"HSE06": ["+1", "0", "−1"], "HISS": ["+1", "0", "−1"], "TASK": ["+1", "0", "−1"], "r²SCAN": ["+1", "0", "−1"]}, "charge_transition_levels": [{"charges": "+1/0", "eV": {"HSE06": 0.93, "HISS": 1.5, "TASK": 0.3, "r²SCAN": 0.11}, "against amorphous Si₃N₄": {"in the gap": ["HSE06", "HISS", "TASK", "r²SCAN"]}, "in_HSE06": {"both_charges_can_be_the_lowest": true, "mass_weighted_distortion_angstrom_root_u": 5.3, "from the edges of amorphous Si₃N₄, eV": {"over_valence": 0.93, "under_conduction": 3.51}, "from the edges of amorphous SiO₂, eV": {"over_valence": 3.27, "under_conduction": 4.21}, "at the fixed atoms of charge +1": {"vertical_level_eV": 3.73, "relaxation_energy_eV": 2.8}, "eV in a cell of twice the area": 0.93}}, {"charges": "0/−1", "eV": {"HSE06": 1.16, "HISS": 1.65, "TASK": 0.62, "r²SCAN": 0.52}, "against amorphous Si₃N₄": {"in the gap": ["HSE06", "HISS", "TASK", "r²SCAN"]}, "in_HSE06": {"both_charges_can_be_the_lowest": true, "mass_weighted_distortion_angstrom_root_u": 3.0, "from the edges of amorphous Si₃N₄, eV": {"over_valence": 1.16, "under_conduction": 3.28}, "from the edges of amorphous SiO₂, eV": {"over_valence": 3.5, "under_conduction": 3.97}, "at the fixed atoms of charge 0": {"vertical_level_eV": 2.76, "relaxation_energy_eV": 1.59}, "at the fixed atoms of charge −1": {"vertical_level_eV": 0.04, "relaxation_energy_eV": 1.13}, "eV in a cell of twice the area": 1.15}}], "U = E(q+1) + E(q−1) − 2E(q), in eV, by q": {"0": {"HSE06": 0.23, "HISS": 0.15, "TASK": 0.32, "r²SCAN": 0.42}}, "charge_states": [{"charge": "+1", "formation_energy_eV": {"HSE06": 4.53, "HISS": 4.31, "r²SCAN": 5.33}, "in_HSE06": {"net_spin_moment_mu_B": 0, "atoms": [{"atom": "As265", "bonds_angstrom": {"O192": 1.686, "O231": 1.691, "O238": 1.703, "N20": 1.732}, "bond_angles_degrees": [94.4, 99.0, 105.6, 114.0, 116.5, 128.1], "iao_charge": 2.03}], "new_bonds_angstrom": {"N20–As265": 1.73, "O192–As265": 1.69, "O231–As265": 1.69, "O238–As265": 1.7}, "largest_move_of_a_host_atom_angstrom": {"within 5 Å": 0.1, "beyond": 0.05}, "localised_orbitals": [{"eV": 3.04, "spin": "both", "filling": 0.0, "share_on_the_near_atoms": 0.89, "largest_shares": {"As265": 0.32, "O231": 0.17, "O238": 0.15, "N20": 0.08}}], "included_correction_for_periodic_images_eV": 0.15, "near_atoms_angstrom": {"As265": [0.08, -0.03, 0.25], "O231": [-1.05, -0.94, -0.61], "O238": [1.27, 1.02, -0.37], "O192": [0.93, -1.37, 0.82], "N20": [-0.61, 1.01, 1.44], "O228": [-1.13, 2.56, -0.55], "Si180": [2.31, 1.64, 0.82], "Si137": [-1.05, -2.7, -0.68], "O204": [1.53, -0.99, -2.38], "Si179": [-1.38, 2.5, 1.04], "Si112": [1.08, -1.68, 2.42], "O261": [2.56, 0.38, 1.81], "Si177": [-0.9, 0.64, 3.08], "N41": [0.3, -0.54, 3.38], "O223": [0.25, -3.08, -1.52], "O240": [-1.11, 0.88, -3.43], "Si160": [0.7, -2.3, -2.85]}}, "change of HSE06's formation energy in a cell of twice the area, eV": 0.0}, {"charge": "0", "formation_energy_eV": {"HSE06": 5.47, "HISS": 5.8, "r²SCAN": 5.44}, "in_HSE06": {"net_spin_moment_mu_B": 1, "atoms": [{"atom": "As265", "bonds_angstrom": {"O192": 1.739, "N20": 1.814, "O238": 1.842, "O231": 1.855}, "bond_angles_degrees": [88.5, 90.7, 94.7, 101.2, 106.1, 166.3], "iao_charge": 1.57}], "new_bonds_angstrom": {"N20–As265": 1.81, "O192–As265": 1.74, "O231–As265": 1.85, "O238–As265": 1.84}, "largest_move_of_a_host_atom_angstrom": {"within 5 Å": 0.74, "beyond": 0.11}, "hirshfeld_spins": {"As265": 0.43, "O231": 0.22, "O238": 0.15}, "hyperfine_couplings_MHz": [{"atom": "As265", "isotope": "As-75", "isotropic": 3701.5, "principal_values": [3567.9, 3608.5, 3928.2]}, {"atom": "O238", "isotope": "O-17", "isotropic": -135.5, "principal_values": [-188.2, -109.5, -108.7]}, {"atom": "O231", "isotope": "O-17", "isotropic": -97.1, "principal_values": [-179.1, -56.5, -55.8]}, {"atom": "Si180", "isotope": "Si-29", "isotropic": -22.6, "principal_values": [-30.4, -18.8, -18.7]}], "localised_orbitals": [{"eV": -0.43, "spin": "up", "filling": 1.0, "share_on_the_near_atoms": 0.75, "largest_shares": {"As265": 0.29, "O231": 0.16, "O238": 0.12, "N20": 0.07}}, {"eV": 2.02, "spin": "down", "filling": 0.0, "share_on_the_near_atoms": 0.94, "largest_shares": {"As265": 0.4, "O231": 0.21, "O238": 0.14}}], "included_correction_for_periodic_images_eV": 0.0, "near_atoms_angstrom": {"As265": [0.0, 0.0, 0.0], "O192": [1.06, -1.19, 0.69], "N20": [-0.57, 1.03, 1.38], "O238": [1.34, 1.2, -0.37], "O231": [-1.33, -1.29, -0.06], "O228": [-1.18, 2.64, -0.56], "O204": [1.53, -1.01, -2.32], "Si112": [1.07, -1.63, 2.25], "Si180": [2.32, 1.68, 0.82], "Si179": [-1.35, 2.49, 1.04], "Si137": [-1.2, -2.84, -0.6], "Si177": [-0.86, 0.63, 2.99], "O261": [2.62, 0.49, 1.88], "O223": [0.16, -3.06, -1.42], "N41": [0.32, -0.55, 3.33], "Si160": [0.65, -2.31, -2.75], "O240": [-1.15, 0.89, -3.41]}}, "change of HSE06's formation energy in a cell of twice the area, eV": 0.0}, {"charge": "−1", "formation_energy_eV": {"HSE06": 6.63, "HISS": 7.46, "r²SCAN": 5.96}, "in_HSE06": {"net_spin_moment_mu_B": 0, "atoms": [{"atom": "As265", "bonds_angstrom": {"O192": 1.802, "N20": 1.898, "O238": 1.958, "O231": 1.989}, "bond_angles_degrees": [82.3, 85.0, 89.0, 94.7, 98.2, 171.2], "iao_charge": 1.23}], "new_bonds_angstrom": {"N20–As265": 1.9, "O192–As265": 1.8, "O231–As265": 1.99, "O238–As265": 1.96}, "largest_move_of_a_host_atom_angstrom": {"within 5 Å": 1.05, "beyond": 0.18}, "localised_orbitals": [{"eV": 0.65, "spin": "both", "filling": 1.0, "share_on_the_near_atoms": 0.88, "largest_shares": {"As265": 0.31, "O231": 0.24, "O238": 0.14, "N20": 0.08}}], "included_correction_for_periodic_images_eV": 0.17, "near_atoms_angstrom": {"As265": [-0.08, 0.0, -0.17], "O192": [1.1, -1.1, 0.64], "N20": [-0.58, 1.03, 1.35], "O238": [1.35, 1.32, -0.38], "O231": [-1.34, -1.49, 0.22], "Si112": [1.04, -1.6, 2.16], "Si180": [2.32, 1.72, 0.81], "Si179": [-1.34, 2.48, 1.04], "O228": [-1.22, 2.7, -0.55], "O204": [1.61, -1.08, -2.31], "Si177": [-0.86, 0.63, 2.94], "Si137": [-1.23, -2.89, -0.52], "O261": [2.64, 0.55, 1.9], "N41": [0.31, -0.56, 3.3], "O223": [0.13, -3.07, -1.37], "Si160": [0.65, -2.34, -2.68], "O240": [-1.18, 0.91, -3.45]}}, "change of HSE06's formation energy in a cell of twice the area, eV": -0.02, "higher_forms_without_the_electronic_search": {"r²SCAN": [{"eV_higher": 0.36, "net_spin_moment_mu_B": 0, "new_bonds_angstrom": {"N20–As265": 1.88, "Si187–O231": 1.8, "O192–As265": 1.78, "O238–As265": 1.81}}]}}], "to_add_to_HSE06's_formation_energies_eV": {"with Si from amorphous SiO₂ that is in equilibrium with the element O": -8.58}, "charges_tried_and_not_held": {"r²SCAN": {"−2": "the charge or a change of bonds went elsewhere in the stack", "−3": "the charge or a change of bonds went elsewhere in the stack"}}, "agreement_of_the_functionals": {"formation_energies_of_one_sign": "3 of 3"}, "run_times": ["r²SCAN relaxation in our DFT code (264 atoms): 37 s on 16 vCPUs (AMD EPYC).", "search of the defect's forms with the learned potential PET-MAD, 2 runs (264 atoms): 454 to 802 s each on 16 vCPUs (AMD EPYC).", "r²SCAN single point with a search for lower states in our DFT code (264 atoms): 89 s on 16 vCPUs (AMD EPYC).", "r²SCAN rough single points on the proposed forms in our DFT code, 6 runs (264 atoms): 114 to 240 s each on 16 vCPUs (AMD EPYC 9755, Intel Xeon 6975P-C, Intel Xeon Platinum 8124M).", "r²SCAN relaxation in our DFT code, 18 runs (264 atoms): 10 to 30 s each on one H100.", "relaxations with a learned potential, and not DFT, 6 runs (264 atoms): 4 to 14 s each on one shared H100.", "r²SCAN single point with a search for lower states in our DFT code, 3 runs (264 atoms): 11 to 17 s each on one H100.", "HSE06 relaxation in our DFT code (264 atoms): 22 s on one H200.", "HSE06 single point with a search for lower states in our DFT code (264 atoms): 29 s on one H200.", "HSE06 relaxation in our DFT code, 6 runs (264 to 528 atoms): 14 to 58 s each on one H100.", "HSE06 single point with a search for lower states in our DFT code, 6 runs (264 atoms): 29 to 64 s each on one H100.", "HISS single point with a search for lower states in our DFT code, 3 runs (264 atoms): 44 to 63 s each on one H100.", "HISS single point with a search for lower states in our DFT code (264 atoms): 62 s on one H200.", "TASK single point with a search for lower states in our DFT code, 3 runs (264 atoms): 13 to 17 s each on one H100.", "TASK single point with a search for lower states in our DFT code (264 atoms): 92 s on 16 vCPUs (AMD EPYC).", "HSE06 relaxation in our DFT code (528 atoms): 490 s on 60 vCPUs (Intel Xeon)."]}